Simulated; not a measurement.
{"formula": "PbHfS3", "space_group": "Pnma", "property": "effective masses", "method": {"name": "r²SCAN without spin–orbit coupling or phonons, as the bare bands' conductivity masses, averaged over each edge's carriers at 300 K", "program": "The DFT code and BoltzTraP2 26.3.1", "known_error": "Without spin–orbit coupling, masses in compounds of Tl, Pb, Bi, Po or At can be far off, and in our tests on two lead chalcogenides were about four times the measured ones or more."}, "notes": ["A carrier's mass is the harmonic mean over directions.", "The distance to the next band is the least at one k-point, among the states within 0.1 eV of the edge.", "Spin–orbit coupling on its heavy atoms can change the masses markedly.", "Coordinates of k are in the reciprocal axes of the conventional cell."], "caution": "The crystal's structure or ground state is in some doubt; see the notes after the results.", "structure": {"cell": {"a": 9.181, "b": 3.765, "c": 14.055}, "sites": [["Pb", "4c", 0.0249, 0.25, 0.1734], ["Hf", "4c", 0.1644, 0.25, 0.5492], ["S", "4c", 0.0107, 0.25, 0.3961], ["S", "4c", 0.1725, 0.25, 0.9911], ["S", "4c", 0.2696, 0.25, 0.7131]], "relaxed_in": "r²SCAN", "starting_structure": "a measured one from the Crystallography Open Database"}, "values": {"electron_mass_mₑ": 0.75, "electron_masses_by_direction_mₑ": {"along b": 0.28, "along a": 3.4, "along c": 7.3}, "electron_density_of_states_mass_mₑ": 1.8, "effective_density_of_conduction_states_at_300_K_per_cm3": 5.9e+19, "conduction_bottom_at": "near k = (0.13, 0, 0)", "distance_to_the_next_conduction_band_eV": 0.0, "hole_mass_mₑ": 1.1, "hole_masses_by_direction_mₑ": {"along a": 0.86, "along b": 0.88, "along c": 2.5}, "hole_density_of_states_mass_mₑ": 1.7, "effective_density_of_valence_states_at_300_K_per_cm3": 5.4e+19, "valence_top_at": "near k = (0.13, 0, 0)", "distance_to_the_next_valence_band_eV": 0.0}, "ground_state": {"method": "r²SCAN", "program": "dft", "energy_above_hull_meV_per_atom": 0, "magnetic_order": "none"}, "notes_on_the_results": {"notes": ["The remaining notes are on the crystal's structure and ground state.", "Spin–orbit coupling narrows the gap in r²SCAN little, if at all. In our tests on such compounds of Pb, Bi or Po, that gap was typically 20 to 30% narrower than HSE06's, which may itself be too wide."]}, "run_times": {"this_property": ["r²SCAN single point with band energies, 6 runs (20 atoms, 20 k-points): from 11 s (bands at 36 k-points) to 54 s (bands at 320 k-points) on 16 vCPUs (AMD EPYC), summing to 2.9 min.", "r²SCAN single point with band energies (20 atoms, 20 k-points, bands at 1 k-point): 17 s on 4 vCPUs (AMD EPYC).", "BoltzTraP2, band interpolation and Boltzmann transport (20 atoms, 12 bands, 448 irreducible k-points): 23 s on 4 vCPUs (AMD EPYC).", "Together these used 49 vCPU-minutes."]}}